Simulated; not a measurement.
{"formula": "Ru4Ir5", "space_group": "I4/mmm", "property": "Mössbauer parameters", "of": {"nucleus": "99Ru"}, "method": {"name": "r²SCAN", "program": "dft", "known_error": "In our tests its isomer shifts missed 11 measured ones by 0.06 mm/s on average, of a range of 1.9."}, "notes": ["The parameters are for atoms at rest. Velocities are for the γ ray of 89.4 keV. The coupling is eQVzz, for the excited level's tabulated quadrupole moment Q of +231 mb (Stone, IAEA, INDC(NDS)-0833, 2021).", "The isomer shift is against Ru metal, from the density at the nucleus by a straight line that is fitted to the measured shifts of 11 sites. Four of those are complex ions, which we calculated in salts of our own choice. We haven't compared this nucleus's calculated couplings with measured ones.", "Spin–orbit coupling is left out, which can move the gradients at and beside Ir. In our tests it moved some heavy elements' by next to nothing, and Bi's in Bi₂Se₃ by over half."], "structure": {"cell": {"a": 8.096, "c": 3.813}, "sites": [["Ru", "8i", 0.3372, 0, 0], ["Ir", "2a", 0, 0, 0], ["Ir", "8h", 0.332, 0.332, 0]], "relaxed_in": "r²SCAN", "starting_structure": "a calculated one from the Alexandria database"}, "values": {"sites": {"Ru": {"isomer_shift_mm_per_s": -0.08, "quadrupole_coupling_mm_per_s": -0.03, "Vzz_1e21_V_per_m2": -0.43, "asymmetry": 0.75, "Vzz_axis": "at right angles to c (towards a neighbouring Ir)"}}}, "ground_state": {"method": "r²SCAN", "program": "dft", "energy_above_hull_meV_per_atom": 27, "magnetic_order": "none"}, "notes_on_the_results": {"notes": ["By Löwdin's projections, Ru's d orbitals hold 7.19 electrons, and dxy + dx²−y² − (dxz + dyz)/2 − dz² is 0.00, with z along the axis of Vzz. These counts move charge from anions to cations, so they compare only between sites with like neighbours, and to about 0.03 electron. A positive imbalance makes Vzz more positive, but uneven p orbitals, which aren't counted, often outweigh it."]}, "run_times": {"this_property": ["r²SCAN single point with electric field gradients (9 atoms, 3,000 k-points): 22 s on 16 vCPUs (Intel Xeon).", "r²SCAN single point with electric field gradients (9 atoms, 1,536 k-points): 45 s on 4 vCPUs (Intel Xeon).", "r²SCAN single point (9 atoms, 648 k-points): 31 s on 4 vCPUs (Intel Xeon).", "Together these used 11 vCPU-minutes."]}}